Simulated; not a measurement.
{"formula": "LaRh4Ir2", "space_group": "I4/mmm", "property": "orbital make-up of the electronic states", "method": {"name": "r²SCAN, with Löwdin's projections of the states", "program": "our DFT code", "known_error": "In our tests on 61 crystals, our DFT code and VASP agreed within 0.05 eV on a centre and 1 point on a share nine times in ten, but another choice of orbitals often changes a share by 10 to 60% of itself, and typically moves a centre by 0.1 eV, or by 0.3 for an early metal's d and 0.7 for a metal's p."}, "notes": ["Our DFT code projects the states on free atoms' orbitals, made orthogonal by Löwdin's method, and our own script averages over energy, so counts and shares are approximate.", "A shell's centre is the mean energy of the middle 80% of its filled states, over all its element's atoms, and its marks are the means around their 10% and 90% points. Its count includes its share of the bonds, so a formally empty shell has one too.", "Energies are from the Fermi level, and states are counted down to −12 eV, or −17 for La 5d. A shell may have gaps between its marks, so its centre is a mean and needn't be a level. Weight in a distant band can pull a mark far out, and the centre too.", "Densities of states are of both spins, and are converged to about 5%, except beside narrow peaks and in dips. Those at the Fermi level are averaged over about 0.1 eV, so beside a steep edge they take in its tail.", "The rest of the states lies in shells that aren't named, such as most elements' outer s, or in no orbital, as between the atoms. Most metals' empty p shells aren't projected on, so their neighbours' counts and shares take in part of that weight.", "The d shell of La is wide enough to take in part of the neighbours' states, so its weight in the filled states and at the Fermi level can be too high.", "The f shell of La is empty in the free atom, so its count is mixed in from other states, and its weight in the filled states and at the Fermi level depends much on the projection.", "These states are calculated without spin–orbit coupling, which would split Ir 5d."], "values": {"filled_shells": {"La 5d": {"electrons_per_atom": 2.2, "centre_eV": -3.04, "lower_mark_eV": -5.4, "upper_mark_eV": -0.6}, "La 4f": {"electrons_per_atom": 0.3, "centre_eV": -2.02, "lower_mark_eV": -4.3, "upper_mark_eV": -0.3}, "Rh 4d": {"electrons_per_atom": 8.2, "centre_eV": -2.66, "lower_mark_eV": -4.9, "upper_mark_eV": -0.5}, "Ir 5d": {"electrons_per_atom": 7.8, "centre_eV": -3.29, "lower_mark_eV": -5.5, "upper_mark_eV": -0.6}}, "states_at_the_fermi_level_per_eV_per_atom": 1.26, "mean_states_per_eV_per_atom_in_ranges_from_the_fermi_level": {"−1.5 to 0 eV": 1.25, "−0.3 to 0 eV": 1.44, "0 to 0.3 eV": 1.25, "0 to 1.5 eV": 0.81}, "shares_at_the_fermi_level_percent": {"Rh 4d": 66, "Ir 5d": 23, "La 5d": 4, "La 4f": 1, "the rest": 6}, "states_at_the_fermi_level_per_eV_per_atom_of_its_element": {"La 5d": 0.36, "La 4f": 0.069, "Rh 4d": 1.46, "Ir 5d": 0.99}}, "structure": {"cell": {"a": 6.618, "c": 5.228}, "sites": [["La", "2a", 0, 0, 0], ["Rh", "8h", 0.2991, 0.2991, 0], ["Ir", "4d", 0, 0.5, 0.25]], "relaxed_in": "r²SCAN", "starting_structure": "a calculated one from the Alexandria database"}, "ground_state": {"method": "r²SCAN", "program": "our DFT code", "energy_above_hull_meV_per_atom": 70, "magnetic_order": "none"}, "notes_on_the_results": {"notes": ["Within 1.5 eV of the Fermi level the density of states, per eV and atom and averaged over about 0.1 eV, is highest (1.51) at −0.15 eV. Within 1.5 eV of the Fermi level it is lowest (0.46) at +1.10 eV."]}, "run_times": {"this_property": ["Our DFT code, r²SCAN single point with density of states (7 atoms, 9×9×9 k-mesh, 16×16×16 k-mesh for the density of states): 19 s on 16 vCPUs (AMD EPYC)."]}}